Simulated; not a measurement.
{"formula": "C16H20CoN14S2", "space_group": "P-1", "property": "effective masses", "method": {"name": "r²SCAN+rVV10 without spin–orbit coupling or phonons, as the bare bands' conductivity masses, averaged over each edge's carriers at 300 K", "program": "The DFT code and BoltzTraP2 26.3.1", "known_error": "We have no test on magnets or on bands as narrow as its electrons' and holes', whose masses depend strongly on the functional, and whose real carriers often hop as small polarons."}, "notes": ["A carrier's mass is the harmonic mean over directions.", "The distance to the next band is the least at one k-point, among the states within 0.1 eV of the edge.", "A density-of-states mass is that of one band with both spins which would hold as many carriers.", "The moments are held in their order, which a real crystal may have lost at 300 K. Another order, even of nearly the same energy, can halve or double a heavy mass.", "Values are capped at 50 mₑ. A heavier mass is only rough, and the interpolation's noise can make it far too light.", "Coordinates of k are in the reciprocal axes of the conventional cell.", "The remaining notes are on the crystal's structure and ground state.", "Without a U, the gap in r²SCAN+rVV10 of a compound with moments on an open d shell can be several times too narrow.", "r²SCAN+rVV10 can choose the wrong magnetic order, or give one to a crystal that really has none."], "caution": "Some of these results are doubtful; see the notes after them.", "structure": {"cell": {"a": 7.621, "b": 8.344, "c": 9.677, "alpha": 77.61, "beta": 72.36, "gamma": 67.26}, "sites": [["Co", "1a", 0, 0, 0], ["C", "2i", 0.1395, 0.3248, 0.8618], ["C", "2i", 0.168, 0.0296, 0.2464], ["C", "2i", 0.1742, 0.1763, 0.6977], ["C", "2i", 0.2267, 0.4906, 0.4013], ["C", "2i", 0.3408, 0.69, 0.8479], ["C", "2i", 0.3516, 0.3383, 0.4877], ["C", "2i", 0.3507, 0.5466, 0.2577], ["C", "2i", 0.4632, 0.7916, 0.9624], ["N", "2i", 0.082, 0.0702, 0.1543], ["N", "2i", 0.1041, 0.1859, 0.8404], ["N", "2i", 0.2255, 0.4013, 0.741], ["N", "2i", 0.2469, 0.3044, 0.6374], ["N", "2i", 0.2915, 0.8144, 0.9323], ["N", "2i", 0.3865, 0.339, 0.0976], ["N", "2i", 0.4678, 0.4022, 0.1702], ["H", "2i", 0.1076, 0.365, 0.9682], ["H", "2i", 0.1157, 0.4535, 0.3798], ["H", "2i", 0.1529, 0.6038, 0.4633], ["H", "2i", 0.1729, 0.0825, 0.6368], ["H", "2i", 0.2448, 0.6631, 0.8009], ["H", "2i", 0.2571, 0.6481, 0.1938], ["H", "2i", 0.4015, 0.2181, 0.4372], ["H", "2i", 0.4535, 0.5971, 0.2755], ["H", "2i", 0.4806, 0.362, 0.4932], ["H", "2i", 0.4757, 0.8696, 0.0322], ["S", "2i", 0.2912, 0.9674, 0.37]], "relaxed_in": "r²SCAN+rVV10", "starting_structure": "a measured one from the Crystallography Open Database"}, "values": {"electron_mass_mₑ": "over 50", "electron_masses_by_direction_mₑ": {"at 10° from a": "over 50", "at 17° from b": "over 50", "at 10° from the normal to the ab plane": "over 50"}, "electron_density_of_states_mass_mₑ": 11, "effective_density_of_conduction_states_at_300_K_per_cm3": 9.3e+20, "conduction_bottom_at": "zone-boundary point k = (0.5, 0, 0.5)", "distance_to_the_next_conduction_band_of_its_spin_eV": 1.59, "distance_to_the_conduction_bottom_of_the_other_spin_eV": 1.61, "hole_mass_mₑ": "over 50", "hole_masses_by_direction_mₑ": {"at 17° from c": "over 50", "at 26° from the normal to the bc plane": "over 50", "normal to the ac plane": "over 50"}, "hole_density_of_states_mass_mₑ": 13, "effective_density_of_valence_states_at_300_K_per_cm3": 1.2e+21, "valence_top_at": "zone-boundary point k = (0, 0, 0.5)", "distance_to_the_next_valence_band_of_its_spin_eV": 0.12, "distance_to_the_valence_top_of_the_other_spin_eV": 0.49}, "ground_state": {"method": "r²SCAN+rVV10", "program": "dft", "energy_above_hull_meV_per_atom": 216, "magnetic_order": "ferromagnetic", "kind_of_order_is_decided_in_this_method": false}, "notes_on_the_results": {"notes": ["Electrons, whose edge lies at the zone-boundary point k = (0.5, 0, 0.5): 68 mₑ at 10° from a, 270 at 17° from b and 570 at 10° from the normal to the ab plane, with a harmonic mean of 150. Their density-of-states mass, that of one band with both spins which would hold as many carriers as all their valleys do, is 11.1 mₑ. At the edge's own wavevector, the next band of its spin lies 1.60 eV higher. Among the states within 0.1 eV of the edge, that vertical distance falls to about 1.59 eV. The other spin's edge lies about 1.61 eV higher.", "Holes, whose edge lies at the zone-boundary point k = (0, 0, 0.5): 150 mₑ at 17° from c, 520 at 26° from the normal to the bc plane and 7900 normal to the ac plane, with a harmonic mean of 350. Their density-of-states mass, that of one band with both spins which would hold as many carriers as all their valleys do, is 13.4 mₑ. At the edge's own wavevector, the next band of its spin lies 0.15 eV lower. Among the states within 0.1 eV of the edge, that vertical distance falls to about 0.12 eV. The other spin's edge lies about 0.49 eV lower.", "The gap of these bands, 1.53 eV, is well under HSE06's, 3.85, but HSE06 can overstate the gaps of such compounds, so either may be the nearer.", "The remaining notes are on the crystal's structure and ground state.", "Its volume ends 6% smaller than in the measured structure from which it began. The calculation leaves out thermal and zero-point expansion.", "The magnetic order is undecided, since the lowest states are too close to rank with confidence. The spins lie 7.6 Å or more apart and hardly couple, so they would be paramagnetic at all but the lowest temperatures."]}, "run_times": {"this_property": ["r²SCAN+rVV10 single point with band energies, 4 runs (53 atoms, 80 k-points, spin-polarised): from 62 s (bands at 40 k-points) to 2.2 min (bands at 320 k-points) on 16 vCPUs (AMD EPYC), summing to 6.7 min.", "BoltzTraP2, band interpolation and Boltzmann transport (53 atoms, 4 bands, 62 irreducible k-points): 3 s on 4 vCPUs (AMD EPYC).", "Together these used 1.8 vCPU-hours."]}}